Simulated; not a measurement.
{"formula": "Ta6S", "space_group": "P-1", "property": "optical response and colour of a metal", "method": {"name": "r²SCAN", "program": "dft", "known_error": "In our tests on 21 metals, its reflectance near 633 nm missed the measured one by 4 percentage points in the median, but by 19 to 28 in copper, TiN and AuAl₂, and in an earlier test by 38 in VN."}, "notes": ["The spectrum is that of independent particles, without local fields or spin–orbit coupling. The free electrons' damping isn't calculated, but taken as 0.1 eV. The transitions between bands are smeared by 0.1 eV, and their lifetimes, which would smooth peaks and dips, are left out.", "A reflectance is a flat surface's at normal incidence, and the colour is that of its mirror reflection in daylight. They and ε are means over polarisations. The film is free-standing and has that mean ε, and the sunlight is AM1.5G. The sphere is far smaller than the wavelength, and a value for a range is a mean over photon energy.", "The lowest plasmon is taken as the first energy at which ε₁ rises through zero with an ε₂ under 2, or under 5 if that zero is sharp. The strongest peak of energy loss can lie far higher. Over 8 eV ε₁ often grazes zero, so the plasmon can be many eV wide, and another zero could have counted. Its energy hasn't been tested against measurement."], "values": {"unscreened_plasma_energy_of_free_electrons_eV": 2.0, "least_unscreened_plasma_energy_over_polarisations_eV": 1.7, "polarisation_of_plasmon_and_onset": "in the direction in which the crystal conducts best", "lowest_plasmon_eV": 22.13, "interband_onset_eV": null, "reflectance_percent": {"450 nm": 54, "550 nm": 56, "633 nm": 57, "650 nm": 57}, "permittivity_at_633_nm": {"ε1": 4.9, "ε2": 29}, "interband_ε2": {"0.5 eV": 79, "0.75 eV": 48, "1 eV": 38, "1.25 eV": 36, "1.5 eV": 33, "2 eV": 28, "3 eV": 18, "5 eV": 11}, "colour_CIELAB": {"L*": 80, "a*": 0, "b*": 2, "C*": 2}, "sunlight_absorbed_by_an_opaque_piece_percent": 42, "daylight_through_a_10_nm_film_percent": 17, "width_of_hyperbolic_range_eV": 0.0, "absorption_of_a_small_sphere_in_water_um2_per_um3": {"400 to 700 nm": 11, "700 to 1350 nm": 3.7}, "mean_interband_ε2_from_800_to_2500_nm": 44}, "structure": {"cell": {"a": 5.246, "b": 7.547, "c": 7.548, "alpha": 113.9, "beta": 98.35, "gamma": 109.03}, "sites": [["Ta", "1a", 0, 0, 0], ["Ta", "1d", 0.5, 0, 0], ["Ta", "2i", 0.0022, 0.3707, 0.2949], ["Ta", "2i", 0.1498, 0.721, 0.1501], ["Ta", "2i", 0.2284, 0.0641, 0.6911], ["Ta", "2i", 0.441, 0.2262, 0.4092], ["Ta", "2i", 0.4719, 0.4248, 0.1362], ["S", "2i", 0.0734, 0.3001, 0.585]], "relaxed_in": "r²SCAN", "starting_structure": "a measured one from the Crystallography Open Database"}, "ground_state": {"method": "r²SCAN", "program": "dft", "energy_above_hull_meV_per_atom": 0, "magnetic_order": "none"}, "notes_on_the_results": {"notes": ["The free electrons' plasma energy is 2.00 eV (2.3 at 38° from a, 2.0 at 41° from c and 1.7 at 54° from b). The plasmon is given for light polarised in the direction in which the crystal conducts best. That polarisation's ε₁ first rises through zero at 0.12 eV, but with an ε₂ of 348 that is too damped to count as a plasmon. The lowest zero that is sharp, or has little loss, is the plasmon at 22.13 eV.", "For light polarised in the direction in which the crystal conducts best, the ε₂ of the transitions between bands is already over 1 at 0.3 eV, the lowest energy that is looked at, so no onset is given. A clear window, in which it stays under 1 just above the plasmon, is looked for only where the plasmon lies under 5 eV.", "At 633 nm, depending on the polarisation, the reflectance runs from 55 to 58%, a contrast of 3 points.", "The absorption of a small sphere of it in water has no strong, clear peak between 0.5 and 5 eV, but rises to 43 μm² per μm³ by 5 eV. The sphere's plasmon needs ε₁ near −3.5 and a small ε₂.", "From 3.51 eV to 5.64 eV, ε₁ is negative for one polarisation and positive for another, and that is the widest of several such stretches. But to count as hyperbolic it has to be larger in size than ε₂ in both, and no such range is 0.05 eV wide. Within that stretch it comes nearest at 4.80 eV, where ε is −1.3 + 12i at 22° from a and 0.85 + 12i at 5° from b."]}, "run_times": {"this_property": ["r²SCAN single point with independent-particle optics (14 atoms, 300 k-points, 133 empty bands): 2.2 h on 16 vCPUs (AMD EPYC)."]}}